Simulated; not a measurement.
{"formula": "Zr3GeO8", "space_group": "I-42m", "property": "point defect", "of": {"defect": "Al on Ge's site"}, "method": {"name": "DD-RSH-CAM supercell at one k-point, with the atoms relaxed from where r²SCAN left them after a search in PBEsol, and corrected for its size, with r²SCAN's changes of energy in a larger supercell of 144 atoms", "program": "VASP 6.6.1, with our DFT code for the band gap and the permittivities, and pydefect 0.10.1 for the correction", "known_error": "Four deep acceptors' levels were 0.4 to 1.2 eV deeper than measured; those tests had no larger supercell and no relaxation in the hybrid."}, "notes": ["Charges from +1 to −1 were calculated, in a supercell of 60 atoms whose images lie 9.5 Å apart. There, at one mean-value k-point, away from Γ, VASP relaxed ten defect structures with PBEsol, and then, with r²SCAN, the best at each charge that the defect held. A relaxation stops, often at its first step in the second functional, once it is predicted to gain under 4 meV more in the first or 8 meV in the second, and that gain is counted. One that runs out of steps may have up to 50 meV left. The size correction (after Kumagai and Oba) uses a static permittivity of 16 to 27 by axis.", "This Al has no valence electron left to give once the defect's charge is −1, so at +1 the further holes are on the host's atoms, some of which may have formed a new bond. Only the nearest neighbours are listed, so longer bonds may be left out.", "The remaining notes are on the crystal's structure and ground state.", "The gap in r²SCAN is typically 20 to 30% too narrow, by our tests."], "values": {"host_band_gap_eV": 6.74, "stable_charges": [1, -1], "transition_levels": [{"charges": "+1/-1", "above_valence_band_eV": 1.73, "below_conduction_band_eV": 5.02}]}, "structure": {"cell": {"a": 5.015, "c": 10.493}, "sites": [["Zr", "2a", 0, 0, 0], ["Zr", "4d", 0, 0.5, 0.25], ["Ge", "2b", 0, 0, 0.5], ["O", "8i", 0.1961, 0.1961, 0.1598], ["O", "8i", 0.2132, 0.2132, 0.4113]], "relaxed_in": "r²SCAN", "starting_structure": "a measured one from the Crystallography Open Database"}, "ground_state": {"method": "r²SCAN", "program": "our DFT code", "energy_above_hull_meV_per_atom": 2, "magnetic_order": "none"}, "notes_on_the_results": {"notes": ["VASP then relaxed the perfect cell and three of the defect's structures in DD-RSH-CAM, on the same lattice. The perfect cell's atoms moved by up to 0.02 Å, which gained 0.11 eV, and the defect's structures were given the same moves beforehand. The valence-band top is the perfect cell's highest level, moved by r²SCAN's step from its k-point to the true top, and the gap of 6.7 eV is DD-RSH-CAM's by our DFT code. DD-RSH-CAM's share of exact exchange falls from 100% at short range to 21% at long range, which is the inverse of the crystal's electronic permittivity, and is half way between at 0.3 Å. Where a band edge is made of d levels whose shell isn't full, DD-RSH-CAM's gap can be far too wide: by 1 to 3 eV in the monoxides from MnO to NiO (Liu et al., 2020, J. Phys.: Condens. Matter 32, 015502). In our tests it is 0.7 eV too wide in TiO₂, whose shell is empty, and in LiCoO₂, whose cobalt has no moment, it is 6.5 eV where HSE06 gives 4.2.", "With r²SCAN, VASP also relaxed the states that are stable or nearly so in a larger supercell, of 144 atoms whose images lie 11.9 Å apart, and corrected them likewise. That changed their energies by +0.20 eV at +1, +0.02 eV at 0 and +0.02 eV at −1. DD-RSH-CAM wasn't run in that cell, and its energies at those charges are given the same changes.", "As the Fermi level rises through the gap, the defect's charge goes from +1 to −1. (+1/−1) lies 1.73 eV above the valence-band top and 5.02 eV below the conduction-band bottom. It takes more than one electron at once (negative U), and there the charge 0 lies 0.28 eV higher.", "Counting from the valence-band top, the study from r²SCAN's energies, in HSE06's gap of 5.7 eV, has (+1/−1) at 0.95 eV. That puts (+1/−1) 4.77 eV below HSE06's conduction-band bottom.", "At a charge of −1, it has 4 O at 1.80 Å, where Ge had 4 O at 1.76 Å. At a charge of +1, it has 5 O at 1.74 to 1.94 Å, where Ge had 4 O at 1.76 Å, and lies 0.5 Å off the site, and 2 O atoms have moved 0.7 to 0.8 Å off their sites.", "The defect's own relaxation in DD-RSH-CAM gained 0.06 eV at +1, 0.06 eV at 0 and 0.03 eV at −1.", "The following capture's numbers are only for information, and aren't settled, since one of its two states isn't counted as stable. At a charge of 0 the defect can capture an electron from the conduction-band bottom, which frees 5.29 eV. The atoms then move, by 3.4 amu^½ Å in mass-weighted distance, and give 1.72 eV to phonons, so the emission peaks at 3.57 eV. Of that relaxation, 0.42 eV is the correction for the cell's size, mostly for the ions' polarisation beyond it. The motion and its forces are only those within the cell. By the forces that set off that motion, the phonons' mean energy is 51 meV, and so the Huang–Rhys factor is 34. That makes the band 0.70 eV wide at half its height in the cold, and 0.80 eV at 300 K. The two states' parabolas cross 1.9 eV up, which is the classical barrier to capture without light. Any error in DD-RSH-CAM's gap passes into these energies. This capture is at the level (0/−1), 1.45 eV above the valence-band top and 5.29 eV below the conduction-band bottom. That isn't among the levels above, since the state at a charge of 0 misses being stable by 0.28 eV where it comes nearest. In that state, with one unpaired electron and 77% of the atoms' spin on one O, it has 4 O at 1.76 to 1.87 Å, where Ge had 4 O at 1.76 Å, and lies 0.3 Å off the site."]}, "run_times": {"this_property": ["Our DFT code, r²SCAN DFPT permittivity and Born charges with their ground state (12 atoms, 75 k-points, 75-point k-mesh for the density and further k-points of its own for the field's response): 22 s on 4 vCPUs (Intel Xeon Platinum 8259CL).", "Our DFT code, RPA@r²SCAN dielectric matrix at one q-point with its ground state (12 atoms, 9 k-points, 1,184 empty bands, 150 eV screening cutoff): 29 s on 16 vCPUs (Intel Xeon).", "Our DFT code, DD-RSH-CAM single point (12 atoms, 75 k-points): 29 s on 16 vCPUs (Intel Xeon).", "Our DFT code, DD-RSH-CAM's screened stand-in single point with band energies (12 atoms, 75 k-points, bands at 6 k-points): 72 s on 16 vCPUs (AMD EPYC).", "Our DFT code, r²SCAN single point (12 atoms, 75 k-points): 4 s on 4 vCPUs (AMD EPYC 9R45).", "Our DFT code, HSE06 single point with band energies (12 atoms, 75 k-points, bands at 6 k-points): 53 s on 16 vCPUs (AMD EPYC).", "Our DFT code, r²SCAN single point with band energies (12 atoms, 147 k-points, bands at 4 k-points): 10 s on 4 vCPUs (Intel Xeon 6975P-C).", "Our DFT code, r²SCAN DFPT Γ-point phonons, permittivity and Born charges with their ground state (12 atoms, 75 k-points, 75-point k-mesh for the density and further k-points of its own for the field's response): 77 s on 4 vCPUs (Intel Xeon Platinum 8488C).", "pydefect, finite-size charge corrections, 22 runs: 1 to 3 s each on 4 vCPUs, summing to 44 s.", "Its runs, timed or not, include those on the perfect crystal, and the semilocal search for the defect's structures."]}}